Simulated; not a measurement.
{"formula": "Cs2Rb2ZnP2", "space_group": "R-3m", "property": "effective masses", "method": {"name": "r²SCAN+rVV10 without spin–orbit coupling or phonons, as the bare bands' conductivity masses, averaged over each edge's carriers at 300 K", "program": "The DFT code and BoltzTraP2 26.3.1", "known_error": "In our tests against HSE06 with spin–orbit coupling, r²SCAN's mean masses were 8% off for the electrons of 12 semiconductors and 13% off for the holes of nine, which were mostly too light."}, "notes": ["A carrier's mass is the harmonic mean over directions.", "The distance to the next band is the least at one k-point, among the states within 0.1 eV of the edge.", "Coordinates of k are in the reciprocal axes of the conventional cell."], "caution": "The crystal's structure or ground state is in some doubt; see the notes after the results.", "values": {"electron_mass_mₑ": 0.31, "electron_masses_by_direction_mₑ": {"in the ab plane": 0.31, "along c": 0.32}, "electron_density_of_states_mass_mₑ": 0.31, "effective_density_of_conduction_states_at_300_K_per_cm3": 4.3e+18, "conduction_bottom_at": "Γ", "distance_to_the_next_conduction_band_eV": 1.34, "hole_mass_mₑ": 1.6, "hole_masses_by_direction_mₑ": {"in the ab plane": 2.0, "along c": 1.2}, "hole_density_of_states_mass_mₑ": 3.3, "effective_density_of_valence_states_at_300_K_per_cm3": 1.5e+20, "valence_top_at": "zone-boundary point k = (0.5, 0, 0.5)", "distance_to_the_next_valence_band_eV": 0.28}, "structure": {"cell": {"a": 5.901, "c": 27.734}, "sites": [["Cs", "6c", 0, 0, 0.2074], ["Rb", "6c", 0, 0, 0.3771], ["Zn", "3a", 0, 0, 0], ["P", "6c", 0, 0, 0.079]], "relaxed_in": "r²SCAN+rVV10", "starting_structure": "a calculated one, made by putting other elements into a structure from the Materials Project or the Crystallography Open Database and relaxing it with the learned potential PET-OMat"}, "ground_state": {"method": "r²SCAN+rVV10", "program": "dft", "energy_above_hull_meV_per_atom": 2, "magnetic_order": "none"}, "notes_on_the_results": {"notes": ["The remaining notes are on the crystal's structure and ground state.", "At its size, the gap in r²SCAN+rVV10 is typically 20 to 40% too narrow, by our tests, and can be under half the real one."]}, "run_times": {"this_property": ["r²SCAN+rVV10 single point with band energies, 2 runs (7 atoms, 32 k-points): 10 s (bands at 28 k-points) and 14 s (bands at 29 k-points) on 4 vCPUs (Intel Xeon).", "r²SCAN+rVV10 single point with band energies, 4 runs (7 atoms, 32 k-points): from 6 s to 12 s (both of those: bands at 320 k-points) on 16 vCPUs, summing to 35 s.", "BoltzTraP2, band interpolation and Boltzmann transport (7 atoms, 3 bands, 326 irreducible k-points): 9 s on 4 vCPUs (Intel Xeon).", "Together these used 12 vCPU-minutes."]}}